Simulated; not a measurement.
{"step": "MoOCl4* → MoCl4* + O*", "covered_by": "O*, 20 in the cell, or 14.8 a nm²", "face": "Mo₃Si(110)", "about": "Part of a network of reactions for the thermal atomic layer deposition of Mo3Si on itself. The slab was cut from the crystal at rev-vdW-DF2's lattice (a = 4.891 Å), and is 6.7 Å thick, with its lowest 44% of atoms held and Si outermost. In rev-vdW-DF2 it had the lowest surface energy of 15 endings of 5 low-index faces that aren't polar, each in its smallest cell, at chemical potentials midway between those of the film's equilibria with its two neighbouring solids. In rev-vdW-DF2's tests of this slab with Cl, CO and an adatom, a finer k-mesh than the energies' moved an energy of adsorption by up to 0.008 eV (0.5%), a wider cell (where the site was the same) by 0.005 eV (0.3%), and more held layers by 0.05 eV (3.1%), where the percentages are of those energies' mean size.", "method": "Plane-wave PAW DFT in our DFT code. rev-vdW-DF2 made the structures and vibrations, from starts that learned potentials proposed, and r²SCAN+rVV10, optB88-vdW and RPBE are single points on those structures. optB88-vdW is close kin to rev-vdW-DF2, so their agreement shows little. RPBE has no dispersion, so it binds large fragments too weakly, to the slab and to each other. A star marks what is adsorbed. Energies are electronic, with no zero-point energy unless they say so. PET-MAD ran with D3 dispersion. The slab is Mo48Si24, with its lowest 32 atoms held, in a cell of 1.35 nm² by 25 Å, with a dipole correction. Its k-mesh is 2×2 shifted for structures and 3×3 shifted for energies, which are extrapolated from a Gaussian smearing of 0.2 eV. Each energy had a search for lower electronic states. rev-vdW-DF2's also tested for a magnet, and the other methods have spin only where it found one. In a bond or a structure the slab's atoms are marked (s) and the layer's (l), and z is from the slab's highest atom under the layer alone. Atoms count as bonded within 1.22 times the sum of their covalent radii plus 0.1 Å, and hollows of different stacking aren't told apart. Wavenumbers are with the slab held still, so by the reduced mass the stretch of a bond to one of its atoms is too low, by up to about half where that atom is much the lighter. The layer is held still too, so the stretch of a heavy atom's bond to one of its light atoms can be several times too low. The layer's copies are spectators, and whatever the equation names is added to them. Every structure has that same count, which stay whole on the slab but are arranged anew, and its energy is taken against the layer alone, as its own search arranged it, which needn't be the lowest way. What is added can squeeze the spectators into the rest of a small cell, which can cost more than on a wide face at this coverage. Only a metal atom that is added, bare or in a complex, may bond to spectators, and not if one of its ligands is their like. Any other bond to one counts as another species, and so as another step. Whether such a layer would form, or last at a process's temperature, isn't tested here. Each reactant and product is at its lowest found, in a cell of its own with the whole layer. But MoOCl4* was sought by landing the free molecule, so a lower form may lie behind a barrier. A path may pass through such a form, and the values still count from the given one.", "the_layer_alone_in_rev-vdW-DF2": {"copies_by_their_bonds": {"O to 2 Mo and 1 Si": 14, "O to 1 Mo and 1 Si": 4, "O to 2 Si": 2}, "it_rebuilds_the_face": "It moves atoms of the slab by up to about 1.1 Å."}, "search": "The learned potential PET-MAD began 36 scans and 80 guesses with the bonds half made, tried tops in 64 further arrangements of the spectators, and refined the lowest.", "known_errors": ["Against 15 barriers of small molecules on Ru, Rh, Ir and NiAl, derived from measurements (three are those of functionals that match molecular beams, one of them RPBE), the mean absolute error was 0.41 eV (46% of the mean size) in rev-vdW-DF2, 0.50 (55%) in r²SCAN+rVV10, 0.35 (39%) in optB88-vdW and 0.16 (18%) in RPBE. On average rev-vdW-DF2 put the 7 from the gas 0.56 eV (77%) too low, the 5 splittings on the surface 0.29 eV (31%) too low and the 3 recombinations 0.28 eV (22%) too high. In rev-vdW-DF2, 29 differences between them of over 0.2 eV (0.87 on average) were 58% off, and 86% had the right sign. So rev-vdW-DF2 missed our pass mark (0.2 eV and 25%, with differences under 50% off and 85% right in sign). RPBE met it. Trends between faces are barely tested. No measured case had a halogen, a precursor or a large ligand, or was on Mo or a silicide.", "In all 26 whole reactions that were checked against tabulated enthalpies (of metal halides, carbonyls and RuO₄), all four methods put the way from the gaseous precursor to the film too far uphill, by a mean 1.6 to 1.9 eV a molecule (47% to 57% of the mean size). Their spread doesn't show this error, and how it's shared among the steps is unknown.", "That check is of clean faces. Among spectators only two values were checked, water's binding among O on Ru and CO's barrier to burning among O on Rh (with 0.44 of a layer, against the measured 0.5), and the mean absolute error was 0.18 eV (20% of the mean size) in rev-vdW-DF2, 0.33 (37%) in r²SCAN+rVV10, 0.18 (21%) in optB88-vdW and 0.27 (30%) in RPBE. These are too few for a pass.", "A lower arrangement may exist. A fragment that is no step's reactant has seldom had such a start.", "Of 161 random states and tops on covered faces, a search twice as long from another seed found one lower by over 0.1 eV for 29 (18%), by 1.12 eV at most, and only a higher one for 25. It found one for 1 of the 2 that had none.", "In 14 random cases with no spin in the narrower cells, VASP's r²SCAN+rVV10 gave the saddles' heights over their two ends within 0.008 eV of this program's on average (1.0% of their mean size), and 0.04 eV at worst."], "outcome": "Its barrier is unknown, which doesn't show that the step is slow. The search with the potential found no path from these reactants to these products. That may mean that the layer leaves it no room or reacts with it, or only that the search failed.", "notes": ["MoOCl4* is bound differently on the clean face (Mo to 2 Mo and 1 Si; Cl to 1 Mo (×2); Cl to 1 Si; O to 1 Mo and 1 Si), so the two faces' values are of unlike states."], "doubts": ["Some of these results are doubtful; see the notes after them."], "notes_on_the_results": {"doubts": ["MoOCl4*, with the layer, moves an atom of the slab by about 1.1 Å, so it doesn't simply lie on the face as that was cut.", "In rev-vdW-DF2 1 of 2 starts of MoOCl4* didn't stay as they were. The lowest of those became MoOCl3* + Cl*, 2.78 eV below the given state, which may be short-lived.", "On PET-MAD 31 of 112 starts of MoOCl4* broke up, so it may split where it reaches the slab, as most of those starts put it in a ready hole in the layer. Its state is only the lowest that stayed whole.", "O*, with the layer, moves an atom of the slab by about 1.22 Å, so it doesn't simply lie on the face as that was cut."]}, "run_times": ["a search for a fragment's layers with the learned potential PET-MAD (104 atoms): 3,660 s on 16 vCPUs (AMD EPYC).", "anneals by molecular dynamics, and relaxations with a learned potential, and not DFT (92 atoms): 104 s on one shared H100.", "relaxations with a learned potential, and not DFT (92 atoms): 2 s on one shared H100.", "rev-vdW-DF2 relaxation of a slab in our DFT code, 4 runs (92 atoms): 96 to 143 s each on 16 vCPUs (AMD EPYC, Intel Xeon).", "rev-vdW-DF2 single point on a slab in our DFT code, with a search for lower electronic states (92 atoms): 537 s on 16 vCPUs (AMD EPYC).", "a search for a fragment's poses with the learned potential PET-MAD (78 atoms): 909 s on 16 vCPUs (AMD EPYC).", "a search for a step's saddles with the learned potential PET-MAD, 2 runs (78 to 98 atoms): 770 to 2,621 s each on 16 vCPUs (AMD EPYC, Intel Xeon).", "a search for a fragment's poses among spectators with the learned potential PET-MAD (98 atoms): 1,321 s on 16 vCPUs (AMD EPYC)."]}